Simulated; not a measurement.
{"formula": "Ti4SnC2Bi", "space_group": "P-6m2", "property": "Mössbauer parameters", "of": {"nucleus": "119Sn"}, "method": {"name": "r²SCAN", "program": "our DFT code", "known_error": "In our tests its isomer shifts missed 27 measured ones by 0.12 mm/s on average, and its splittings were typically a quarter off, and too large for tin(II)."}, "notes": ["The parameters are for atoms at rest. Velocities are for the γ ray of 23.87 keV. The splitting has the sign of eQVzz, for the excited level's tabulated quadrupole moment Q of −132 mb (Stone, IAEA, INDC(NDS)-0833, 2021).", "The isomer shift is against CaSnO₃ or SnO₂, from the density at the nucleus by a straight line that is fitted to the measured shifts of 27 sites. How well it ranks similar crystals hasn't been tested.", "Spin–orbit coupling is left out, which can move the gradients at and beside Sn and Bi. In our tests it moved some heavy elements' by next to nothing, and Bi's in Bi₂Se₃ by over half."], "structure": {"cell": {"a": 3.225, "c": 13.702}, "sites": [["Ti", "2g", 0, 0, 0.3258], ["Ti", "2h", "1/3", "2/3", 0.1689], ["Sn", "1a", 0, 0, 0], ["C", "2i", "2/3", "1/3", 0.2487], ["Bi", "1d", "1/3", "2/3", 0.5]], "relaxed_in": "r²SCAN", "starting_structure": "a calculated one from the Open Quantum Materials Database"}, "values": {"sites": {"Sn": {"isomer_shift_mm_per_s": 2.08, "quadrupole_splitting_mm_per_s": 2.53, "Vzz_1e21_V_per_m2": -30.5, "asymmetry": 0, "Vzz_axis": "along c"}}}, "ground_state": {"method": "r²SCAN", "program": "our DFT code", "energy_above_hull_meV_per_atom": 45, "magnetic_order": "none"}, "repeats": [{"of": "a Mössbauer calculation", "report": ["Mössbauer parameters of ¹¹⁹Sn, by VASP in r²SCAN, for the crystal at rest and without moments. Every atom is held where it was in our DFT code's calculation of the quadrupole splitting.", "Sn: quadrupole splitting +2.48 mm/s, from Vzz = −30.0 along c and η = 0.", "Vzz is in 10²¹ V/m², and the splitting is for Q = −132 mb.", "Spin–orbit coupling is left out, which can move the gradients at and beside Sn and Bi.", "By ABINIT in r²SCAN, with every atom held where it was in our DFT code's calculation, the isomer shift of ¹¹⁹Sn is +2.09 mm/s at Sn. ABINIT freezes the core electrons, so it has a straight-line calibration of its own, which misses 27 measured sites by 0.12 mm/s on average.", "ABINIT's shift is for our DFT code's structure, and comes from a line of its own, fitted to nearly the same measured crystals. The number of sites follows from the structure, which the repeat holds, so it isn't checked."]}], "notes_on_the_results": {"notes": ["By Löwdin's projections, Sn's valence shell holds 1.48 s and 2.93 p electrons, of which the p orbital along the axis of Vzz holds 1.26 electrons, and the two across it 0.84 each on average. These counts move charge from anions to cations, so they compare only between sites with like neighbours, and to about 0.03 electron. In our tests such counts followed large changes of a gradient, but not always those of about 10%. In a few test crystals an s electron was worth about +3.6 mm/s of shift, and a p electron −0.4."]}, "run_times": {"this_property": ["Our DFT code, r²SCAN single point with electric field gradients (8 atoms, 3,750 k-points): 12 s on 16 vCPUs (AMD EPYC).", "Our DFT code, r²SCAN single point with electric field gradients (8 atoms, 2,000 k-points): 29 s on 4 vCPUs (AMD EPYC).", "Our DFT code, r²SCAN single point (8 atoms, 900 k-points): 24 s on 4 vCPUs (AMD EPYC).", "Together these used 6.7 vCPU-minutes."]}}